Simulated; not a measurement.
{"formula": "Ba2ZnGe2", "space_group": "C2/m", "property": "plasma frequency and Fermi velocity", "method": {"name": "r²SCAN", "program": "The DFT code and BoltzTraP2 26.3.1", "known_error": "In our tests on 28 metals, its plasma frequencies missed the measured ones by 13% in the median and were mostly too high, most of all in the magnets Fe and FeSn, at 1.7 and 2.6 times the measured."}, "notes": ["BoltzTraP2 interpolated the bands from 4285 irreducible k-points. The sums over the Fermi surface are at 300 K, without spin–orbit coupling. The plasma frequency is Drude's, unscreened. All electrons are taken to have one mean free path λ, which isn't calculated. Correlations that make electrons heavier are left out."], "values": {"plasma_frequency_eV": 1.5, "rms_fermi_velocity_1e5_m_per_s": 2.42, "resistivity_times_mean_free_path_1e-16_ohm_m2": 60.8, "lowest_plasma_frequency_eV": 1.05, "highest_plasma_frequency_eV": 1.85, "resistivity_times_mean_free_path_along_best_axis_1e-16_ohm_m2": 44.7, "resistivity_times_mean_free_path_along_worst_axis_1e-16_ohm_m2": 99.0}, "structure": {"cell": {"a": 12.279, "b": 4.629, "c": 11.536, "beta": 115.11}, "sites": [["Ba", "4i", 0.1092, 0, 0.4105], ["Ba", "4i", 0.2854, 0, 0.8485], ["Zn", "4i", 0.4474, 0, 0.1858], ["Ge", "4i", 0.0379, 0, 0.9136], ["Ge", "4i", 0.4019, 0, 0.3871]], "relaxed_in": "r²SCAN", "starting_structure": "a calculated one from the Alexandria database"}, "ground_state": {"method": "r²SCAN", "program": "dft", "energy_above_hull_meV_per_atom": 75, "magnetic_order": "none"}, "notes_on_the_results": {"notes": ["The plasma frequency is 1.85 eV along b, 1.50 at 5° from c and 1.05 at 5° from the normal to the bc plane, with a root mean square of 1.50. On their own k-mesh, these sums have 0.44 states per eV and atom at the Fermi level.", "The resistivity times λ is 44.7 × 10⁻¹⁶ Ω m² along b, 59.2 at 3° from c and 99.0 at 3° from the normal to the bc plane, with a harmonic mean of 60.8."]}, "run_times": {"this_property": ["r²SCAN single point with band energies, 10 runs (10 atoms, 180 k-points): from 10 s (bands at 82 k-points) to 67 s (bands at 2,142 k-points) on 16 vCPUs (AMD EPYC), summing to 4.8 min.", "BoltzTraP2, band interpolation and Boltzmann transport, 4 runs (10 atoms): from 2 s (5 bands, 221 irreducible k-points) to 9 s (5 bands, 1,543 irreducible k-points) on 4 vCPUs (Intel Xeon), summing to 17 s.", "BoltzTraP2, band interpolation and Boltzmann transport (10 atoms, 5 bands, 4,285 irreducible k-points): 98 s on 32 vCPUs (AMD EPYC).", "Together these used 2.2 vCPU-hours."]}}